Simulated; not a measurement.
{"formula": "CaB4S7", "space_group": "Pmn2_1", "property": "point defect", "of": {"defect": "interstitial B"}, "method": {"name": "HSE06 supercell at one k-point, with the atoms held where r²SCAN left them after a search in PBEsol, and corrected for its size", "program": "VASP 6.6.1, with our DFT code for the band gap and the permittivities, and pydefect 0.10.1 for the correction"}, "notes": ["Each charge's spin was chosen at a k-point that splits degenerate levels, and in PBEsol unless another came close there, so a higher one may be the true one. Only its likeliest places were calculated, so a lower one may have been missed. Only the nearest neighbours are listed, so longer bonds may be left out.", "The remaining notes are on the crystal's structure and ground state.", "The gap in r²SCAN is typically 20 to 30% too narrow, by our tests."], "caution": "Some of these results are doubtful; see the notes after them.", "values": {"host_band_gap_eV": 3.77, "stable_charges": [3, 2, 1, -1, -3], "further_charges_may_be_stable": true, "transition_levels": [{"charges": "+3/+2", "above_valence_band_eV": 0.71, "below_conduction_band_eV": 3.07}, {"charges": "+2/+1", "above_valence_band_eV": 1.79, "below_conduction_band_eV": 1.98}, {"charges": "+1/-1", "above_valence_band_eV": 2.12, "below_conduction_band_eV": 1.66}, {"charges": "-1/-3", "above_valence_band_eV": 3.1, "below_conduction_band_eV": 0.68}]}, "structure": {"cell": {"a": 13.165, "b": 5.469, "c": 5.27}, "sites": [["Ca", "2a", 0, 0.1569, 0], ["B", "4b", 0.1228, 0.6694, 0.3721], ["B", "4b", 0.2475, 0.1744, 0.389], ["S", "2a", 0, 0.8238, 0.4878], ["S", "4b", 0.1232, 0.3328, 0.4668], ["S", "4b", 0.1255, 0.7124, 1.0106], ["S", "4b", 0.2402, 0.8385, 0.5111]], "relaxed_in": "r²SCAN", "starting_structure": "a calculated one from the Alexandria database"}, "ground_state": {"method": "r²SCAN", "program": "our DFT code", "energy_above_hull_meV_per_atom": 43, "magnetic_order": "none"}, "notes_on_the_results": {"notes": ["Charges from +3 to −3 were calculated, in a supercell of 96 atoms whose images lie 10.9 Å apart. There, at one mean-value k-point, away from Γ, VASP relaxed about 47 defect structures with PBEsol, and then, with r²SCAN, the best at each charge that the defect held. A relaxation stops, often at its first step in the second functional, once it is predicted to gain under 4 meV more in the first or 8 meV in the second, and that gain is counted. One that runs out of steps may have up to 50 meV left. The size correction (after Kumagai and Oba) uses a static permittivity of 11.1 to 17.9 by axis.", "VASP then ran HSE06 on nine of the defect's structures and on the perfect cell, with the atoms held. Those are the states that were stable in r²SCAN or might become so, and the hybrid hasn't tested any other charge. The valence-band top is the perfect cell's highest level, moved by r²SCAN's step from its k-point to the true top, and the gap of 3.8 eV is HSE06's by our DFT code.", "As the Fermi level rises through the gap, the defect's charge goes from +3 to +2, then +1, then −1, then −3. (+3/+2) lies 0.71 eV above the valence-band top and 3.07 eV below the conduction-band bottom. (+2/+1) lies 1.79 eV above the valence-band top and 1.98 eV below the conduction-band bottom. (+1/−1) lies 2.12 eV above the valence-band top and 1.66 eV below the conduction-band bottom. It takes more than one electron at once (negative U), and there the charge 0 lies 0.37 eV higher. (−1/−3) lies 3.10 eV above the valence-band top and 0.68 eV below the conduction-band bottom. It takes more than one electron at once (negative U), and there the charge −2 lies 0.55 eV higher.", "Counting from the valence-band top, the study from r²SCAN's energies, in the same gap, has (+3/+2) at 0.77 eV; (+2/+1) at 1.82 eV; (+1/−1) at 2.13 eV; (−1/−3) at 3.09 eV.", "At a charge of +3, it has 3 S at 1.83 Å, and one Ca atom has moved 0.7 Å away from it. At a charge of +2, with one unpaired electron and 58% of the atoms' spin on one B, it has 3 S at 1.92 Å, and one Ca atom has moved 0.7 Å away from it. At a charge of +1, it has 1 B at 1.61 Å and 2 S at 1.80 Å, and one B atom has moved 0.8 Å away from it. At a charge of −1, it has 2 B at 1.69 Å and 1 S at 1.71 Å, and one S atom has moved 1.3 Å away from it. At a charge of −3, it has 2 B at 1.66 Å and 2 S at 1.89 to 1.94 Å, and 3 B atoms have moved 0.8 to 1.0 Å off their sites.", "HSE06 often makes so wide a gap too narrow, by a few tenths of an eV or, in the widest, by over 2 eV, so levels may lie further from one edge or both than is given, and one just inside the true gap may be missed.", "The search started with this B in the crystal's open spaces, in a bond, and sharing a site with an atom of each element, though the outermost charges may have begun only in the open spaces. Where that left a charge with several likely forms, r²SCAN relaxed each, and chose among them. At +1 and 0 the hybrid was also run on a form or spin that lay a little higher, and took the lower by its own energies. A lower form that none of the starts leads to isn't ruled out."], "on_the_method": {"known_error": "This sort of defect wasn't checked systematically, but donors' levels deeper than 0.1 eV were 0.3 eV from measured ones on average, and anion vacancies' 0.5 eV."}}, "run_times": {"this_property": ["Our DFT code, r²SCAN single point (24 atoms, 36 k-points): 22 s on 4 vCPUs (Intel Xeon).", "Our DFT code, HSE06 single point with band energies (24 atoms, 18 k-points, bands at 6 k-points): 99 s on 16 vCPUs (AMD EPYC).", "Our DFT code, r²SCAN single point with band energies (24 atoms, 64 k-points, bands at 4 k-points): 52 s on 4 vCPUs (Intel Xeon).", "Our DFT code, r²SCAN DFPT Γ-point phonons, permittivity and Born charges with their ground state (24 atoms, 36 k-points, further k-points of its own for the field's response): 71 s on 16 vCPUs (AMD EPYC).", "Our DFT code, r²SCAN DFPT Γ-point phonons with their ground state (24 atoms, 100 k-points): 90 s on 16 vCPUs (AMD EPYC).", "pydefect, finite-size charge corrections, 61 runs: 2 to 5 s each on 4 vCPUs, summing to 3.6 min.", "Its runs, timed or not, include those on the perfect crystal, and the semilocal search for the defect's structures."]}}